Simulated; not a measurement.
{"formula": "RbCa2GaO4", "space_group": "Cmcm", "property": "spin–orbit splittings at the band edges", "method": {"name": "r²SCAN with spin–orbit coupling", "program": "dft", "known_error": "In our tests on 11 semiconductors with no atom heavier than tellurium, r²SCAN's split-off energies were typically 5% under the measured ones (in Carrier and Wei, arXiv:cond-mat/0403409), while its gaps are usually too narrow, and its spin splittings have had only one test against measurement (Sakano et al., arXiv:1205.3005)."}, "notes": ["The bands, and so the gap, were made self-consistent with spin–orbit coupling, with no atom moved.", "The crystal has an inversion, which with time reversal keeps every level twofold, so no band's spins are split.", "Coordinates of k are in the reciprocal axes of the conventional cell.", "The remaining notes are on the crystal's structure and ground state.", "The gap in r²SCAN is typically 20 to 30% too narrow, by our tests."], "structure": {"cell": {"a": 3.348, "b": 12.248, "c": 11.821}, "sites": [["Rb", "4c", 0, 0.0899, 0.25], ["Ca", "8f", 0, 0.3711, 0.0342], ["Ga", "4c", 0, 0.8207, 0.25], ["O", "4a", 0, 0, 0], ["O", "4c", 0, 0.3995, 0.25], ["O", "8f", 0, 0.2493, 0.6146]], "relaxed_in": "r²SCAN", "starting_structure": "a calculated one from the Alexandria database"}, "values": {"r²SCAN_gap_without_the_coupling_eV": 3.52, "r²SCAN_gap_with_the_coupling_eV": 3.52, "valence_top_at": "zone-boundary point k = (0, 1, 0)", "conduction_bottom_at": "Γ", "valence_spin_splitting_meV": 0, "valence_spin_splitting_coefficient_α_eV_Å": 0, "conduction_spin_splitting_meV": 0, "conduction_spin_splitting_coefficient_α_eV_Å": 0}, "ground_state": {"method": "r²SCAN", "program": "dft", "energy_above_hull_meV_per_atom": 53, "magnetic_order": "none"}, "notes_on_the_results": {"notes": ["Without the coupling, neither edge is a threefold level that lies clear of the other bands, so no split-off energy is given."]}, "run_times": {"this_property": ["r²SCAN+SOC single point with band energies (16 atoms, 48 k-points, with a search for the band edges over many further k-points): 29 s on 16 vCPUs (Intel Xeon)."]}}